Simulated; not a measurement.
{"formula": "V13Mo2", "space_group": "P-1", "property": "relaxed structure and formation energy", "method": {"name": "r²SCAN", "program": "dft", "known_error": "On magnetic metals in our tests, it missed measured formation enthalpies by 0.08 eV per atom and volumes by 2% on average. Its competing phases and elements may have used any of our builds. Put on one zero, their energies agreed within 0.13 meV per atom in nine of ten, but about one magnetic run in fifty ended in another state."}, "notes": ["A learned potential took the relaxation's first steps, and DFT finished it. No distortion of lower symmetry was looked for, except any that an order of spins or orbitals brings, so the crystal may be unstable against one.", "The hull is built from a list of measured and predicted phases of these elements, in the same method. Most of those were relaxed by a learned potential and then loosely by DFT, which in a few left the potential's cell as it was.", "In our tests the cohesive energies of 22 transition metals missed by 0.4 eV per atom on average, and a compound carries its elements' errors in proportion.", "The states at the Fermi level are averaged over about 0.1 eV.", "A label such as V1 counts that element's sites, in the structure's order.", "The formation energy is relative to bcc V and bcc Mo.", "Our list of phases has no other structure of this formula, so none was compared.", "r²SCAN can give a metal moments that are too large, or that the real one lacks, and can choose the wrong order."], "caution": "Some of these results are doubtful; see the notes after them.", "structure": {"cell": {"a": 4.984, "b": 6.786, "c": 6.78, "alpha": 65.67, "beta": 81.35, "gamma": 81.68}, "sites": [["V", "1a", 0, 0, 0], ["V", "2i", 0.0674, 0.7367, 0.3999], ["V", "2i", 0.2025, 0.1993, 0.2003], ["V", "2i", 0.2668, 0.941, 0.5988], ["V", "2i", 0.3262, 0.6673, 0.9963], ["V", "2i", 0.4083, 0.3975, 0.397], ["V", "2i", 0.4723, 0.1347, 0.8016], ["Mo", "2i", 0.1344, 0.4656, 0.7951]], "relaxed_in": "r²SCAN", "before_relaxation": {"source": "a guess, made by putting other elements into another crystal's structure, and relaxing or resizing it with learned potentials", "space_group": "P-1", "cell": {"a": 4.964, "b": 6.731, "c": 6.733, "alpha": 66.37, "beta": 81.94, "gamma": 82.21}, "sites": [["V", "1a", 0, 0, 0], ["V", "2i", 0.0678, 0.7361, 0.3985], ["V", "2i", 0.201, 0.1973, 0.2021], ["V", "2i", 0.2676, 0.9395, 0.5988], ["V", "2i", 0.3292, 0.6692, 0.9976], ["V", "2i", 0.4071, 0.3962, 0.3984], ["V", "2i", 0.4692, 0.1317, 0.8007], ["Mo", "2i", 0.1356, 0.4662, 0.7962]]}}, "values": {"formation_energy_eV_per_atom": -0.051, "energy_above_hull_meV_per_atom": 5, "cohesive_energy_eV_per_atom": 4.85, "band_gap_eV": 0.0, "states_at_fermi_level_per_eV_per_atom": 1.07, "unenhanced_sommerfeld_coefficient_mJ_per_K2_per_mol_of_atoms": 2.52, "density_g_per_cm3": 6.9, "volume_Å3_per_atom": 13.71, "magnetic_order": "ferrimagnetic", "kind_of_order_is_decided_in_this_method": false, "net_moment_μB_per_formula_unit": 1.27, "dimensions_of_bonding": 3, "is_polar": false, "nearest_neighbours_Å": {"V–Mo": 2.54, "V–V": 2.55}, "neighbours": {"V1": "12 V (8 at 2.59 to 2.65 and 4 at 2.99 to 3.00 Å) and 2 Mo at 3.01 Å", "V2 and V3": "12 V (6 at 2.55 to 2.66 and 6 at 2.99 to 3.06 Å) and 2 Mo at 2.59 to 2.63 Å", "V4": "13 V at 2.55 to 3.04 Å and 1 Mo at 3.07 Å", "V5": "3 Mo (1 at 2.58, 1 at 2.64 and 1 at 3.07 Å) and 11 V at 2.59 to 3.04 Å", "V6": "3 Mo (1 at 2.54, 1 at 3.02 and 1 at 3.04 Å) and 11 V at 2.60 to 3.00 Å", "V7": "13 V (7 at 2.56 to 2.65 and 6 at 2.99 to 3.05 Å) and 1 Mo at 2.59 Å", "Mo": "13 V (8 at 2.54 to 2.64 and 5 at 3.01 to 3.07 Å) and 1 Mo at 3.08 Å"}, "lowest_mixture_of_other_formulas": [{"formula": "V14Mo", "space_group": "P-1", "share_of_atoms": 0.8, "formation_energy_eV_per_atom": -0.04, "structure_is_from": "our own calculations"}, {"formula": "V3Mo2", "space_group": "R-3m", "share_of_atoms": 0.2, "formation_energy_eV_per_atom": -0.121, "structure_is_by_analogy": true}], "energy_above_that_mixture_meV_per_atom": 5}, "notes_on_the_results": {"notes": ["The relaxed crystal is itself among the listed phases, one built by analogy with a form of V₁₃Re₂.", "The magnetic order is undecided, since the lowest states are too close to rank with confidence."]}, "run_times": {"relaxation_and_ground_state": ["The learned potential PET-OMat, first guess at the structure, which DFT may not use (15 atoms): 8 s on 4 vCPUs (Intel Xeon).", "r²SCAN single point, with its SCF unconverged (15 atoms, 45 k-points, spin-polarised): 6.6 min on 4 vCPUs (Intel Xeon).", "r²SCAN single point, 6 runs (spin-polarised): from 2.1 min (15 atoms, 45 k-points) to 10 min (30 atoms, 96 k-points, light settings) on 16 vCPUs (Intel Xeon), summing to 45 min.", "r²SCAN single point (30 atoms, 96 k-points, spin-polarised, light settings): 13 min on 32 vCPUs (Intel Xeon).", "r²SCAN relaxation, 7 runs (spin-polarised): from 78 s (15 atoms, 448 k-points, 5 steps) to 6.5 min (30 atoms, 224 k-points, 5 steps) on 16 vCPUs (Intel Xeon), summing to 27 min.", "r²SCAN single point, 47 runs: from 19 s (15 atoms, 175 k-points, light settings) to 4.8 min (30 atoms, 96 k-points, spin-polarised, light settings) on 16 vCPUs (Intel Xeon), summing to 81 min.", "r²SCAN single point (30 atoms, 96 k-points, spin-polarised, light settings): 84 s on 32 vCPUs (Intel Xeon).", "r²SCAN single point with band energies, 2 runs (15 atoms, 448 k-points, spin-polarised): 1.7 min (bands at 291 k-points) and 2.6 min (bands at 292 k-points) on 16 vCPUs (Intel Xeon).", "Together these used 50 vCPU-hours."]}}